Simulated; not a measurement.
{"formula": "UO2Cl", "space_group": "Cmcm", "property": "relaxed structure and formation energy", "method": {"name": "r²SCAN+rVV10", "program": "dft", "known_error": "On compounds of Pa to Cm in our tests, with or without rVV10, it missed over 50 measured formation enthalpies by 0.07 to 0.08 eV per atom and 147 volumes by 2.2% on average. Its competing phases and elements may have used any of our builds. Put on one zero, their energies agreed within 0.13 meV per atom in nine of ten, but about one magnetic run in fifty ended in another state."}, "notes": ["A learned potential took the relaxation's first steps, and DFT finished it. No distortion of lower symmetry was looked for, except any that an order of spins or orbitals brings, so the crystal may be unstable against one.", "The values with spin–orbit coupling rest on a further run, with no atom moved and the spins started along c. All the others leave it out. With Pa to Cm we haven't tested the coupling's effect on the formation energy against measurement, and it can differ much between functionals and between programs.", "The hull is built from a list of measured and predicted phases of these elements, in the same method. Most of those were relaxed by a learned potential and then loosely by DFT, which in a few left the potential's cell as it was.", "In our tests the cohesive energies of Th to Cm missed by up to 1 eV per atom.", "A label such as O1 counts that element's sites, in the structure's order.", "The formation energy is relative to α-U, O₂ molecules and Cl₂ molecules.", "Our list of phases has no other structure of this formula, so none was compared.", "A partly filled 5f shell has several states in r²SCAN, and a calculation can end in one that is up to 0.1 eV per atom above the lowest, with another gap and another ranking of the magnetic orders.", "The moments on uranium are the spins alone, without the orbital moment, which opposes the spin and is usually as large or larger. The real moments on uranium, and their order, may be quite different, or they may vanish.", "Uranium has no stable isotope, so this crystal is radioactive.", "With spin–orbit coupling a gap in r²SCAN+rVV10 is usually too narrow, so it needn't be nearer the real one than the gap without.", "r²SCAN+rVV10 can choose the wrong magnetic order, or give one to a crystal that really has none."], "caution": "Some of these results are doubtful; see the notes after them.", "values": {"formation_energy_eV_per_atom": -3.098, "energy_above_hull_meV_per_atom": 0, "cohesive_energy_eV_per_atom": 6.35, "band_gap_eV": 1.02, "gap_is_direct": false, "least_direct_gap_eV": 1.03, "density_g_per_cm3": 6.64, "volume_Å3_per_atom": 19.1, "magnetic_order": "antiferromagnetic", "kind_of_order_is_decided_in_this_method": true, "net_moment_μB_per_formula_unit": 0.0, "formation_energy_with_spin_orbit_eV_per_atom": -3.132, "band_gap_with_spin_orbit_eV": 0.81, "dimensions_of_bonding": 2, "is_polar": false, "nearest_neighbours_Å": {"U–O": 2.06, "U–Cl": 2.8}, "neighbours": {"U": "5 O (2 at 2.06, 2 at 2.17 and 1 at 2.31 Å) and 2 Cl at 2.80 Å [distorted UO₅Cl₂ pentagonal bipyramid]", "O1": "2 U at 2.06 Å (180° apart)", "O2": "3 U (2 at 2.17 and 1 at 2.31 Å)", "Cl": "2 U at 2.80 Å (90° apart)"}, "shortest_distances_of_other_pairs_Å": {"U–U": 3.76}, "lowest_mixture_of_other_formulas": [{"formula": "U2O3Cl4", "space_group": "C2/m", "share_of_atoms": 0.5, "formation_energy_eV_per_atom": -2.751, "structure_is_from": "our own calculations"}, {"formula": "U5O12Cl", "space_group": "Pmma", "share_of_atoms": 0.5, "formation_energy_eV_per_atom": -3.433, "structure_is_from": "the Materials Project"}], "energy_above_that_mixture_meV_per_atom": -6}, "measured": ["Measured on UO2Cl (phase not stated): formation enthalpy -1171.1 kJ/mol (298.15 K).", "Measured on UO2Cl (phase not stated): formation enthalpy -1169.4 kJ/mol (298 K).", "Measured on UO2Cl (phase not stated): formation enthalpy -1169.4 kJ/mol, or -3.03 eV/atom (298 K)."], "structure": {"cell": {"a": 4.114, "b": 18.777, "c": 3.956}, "sites": [["U", "4c", 0, 0.0851, 0.25], ["O", "4c", 0, 0.5853, 0.25], ["O", "4c", 0, 0.9619, 0.25], ["Cl", "4c", 0, 0.8091, 0.25]], "relaxed_in": "r²SCAN+rVV10", "before_relaxation": {"source": "a guess, made by putting other elements into another crystal's structure, and relaxing or resizing it with learned potentials", "space_group": "Cmcm", "cell": {"a": 4.114, "b": 20.153, "c": 3.931}, "sites": [["U", "4c", 0, 0.0808, 0.25], ["O", "4c", 0, 0.5813, 0.25], ["O", "4c", 0, 0.9633, 0.25], ["Cl", "4c", 0, 0.8206, 0.25]]}}, "notes_on_the_results": {"notes": ["Through its 5 O and 2 Cl, U shares edges with 4 U, and corners with 2 U.", "The strongest bonds, judged by their lengths, form layers, and the shortest contact between those is Cl–Cl at 3.62 Å.", "The pattern of the opposed spins is in doubt, since the order that was lowest in rougher runs seems to lack a change of structure by which the ground state gained.", "In its magnetic order, a distortion strains the crystal by up to 0.4% and shifts atoms by up to 0.06 Å, which is averaged out in the structure that is given. Before that averaging, U has 5 O at 2.06 to 2.31 Å.", "Its gap is called direct or indirect in the zone of the magnetic cell, which is twice as large as the crystal's primitive cell and folds its bands. r²SCAN puts the filled 5f levels of uranium too high and the empty ones too low, so the real gap may be much wider than r²SCAN's, as it was by 1.5 to 2 eV in our tests of three dioxides."]}, "run_times": {"relaxation_and_ground_state": ["The learned potential PET-OMat, first guess at the structure, which DFT may not use (8 atoms): 7 s on 4 vCPUs (AMD EPYC).", "r²SCAN+rVV10 single point, 9 runs (8 atoms): from 7 s (60 k-points, spin-polarised) to 17 s (128 k-points, spin-polarised, light settings) on 4 vCPUs, summing to 97 s.", "r²SCAN+rVV10 single point, 12 runs (spin-polarised, light settings): from 4 s (8 atoms, 270 k-points) to 42 s (16 atoms, 135 k-points) on 16 vCPUs, summing to 2.5 min.", "r²SCAN+rVV10 relaxation, 9 runs (spin-polarised): from 21 s (8 atoms, 270 k-points, 2 steps) to 4.8 min (16 atoms, 75 k-points, 12 steps) on 16 vCPUs, summing to 16 min.", "r²SCAN+rVV10 single point, 2 runs (8 atoms, spin-polarised, light settings): 49 s (160 k-points) and 76 s (128 k-points) on 4 vCPUs.", "r²SCAN+rVV10 single point (16 atoms, 64 k-points, spin-polarised, light settings): 12 s on 16 vCPUs (AMD EPYC).", "r²SCAN+rVV10 single point with band energies, 3 runs (16 atoms, spin-polarised): from 10 s (24 k-points, bands at 15 k-points) to 68 s (120 k-points, bands at 101 k-points) on 16 vCPUs, summing to 98 s.", "r²SCAN+rVV10+SOC single point with band energies, 2 runs (16 atoms, 24 k-points): 32 s (with a search for the band edges over many further k-points) and 49 s (bands at 15 k-points) on 16 vCPUs.", "Together these used 6.0 vCPU-hours."]}}